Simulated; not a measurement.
{"layers_of": "EtCp", "formula": "C7H9", "series": "Only the coverage changes.", "abbreviations": {"EtCp": "ethylcyclopentadienyl, C7H9"}, "face": "NiSi(010)", "about": "Part of a network of reactions for the thermal atomic layer deposition of NiSi on itself. The slab was cut from the crystal at rev-vdW-DF2's lattice (a = 5.156, b = 3.364, c = 5.600 Å), and is 6.7 Å thick, with its lowest 40% of atoms held and Ni and Si outermost. In rev-vdW-DF2 its surface energy is 16% above that of the lowest face that was tried, (111), at chemical potentials midway between those of the film's equilibria with its two neighbouring solids. In rev-vdW-DF2's tests of this slab with Cl, CO and an adatom, a finer k-mesh than the energies' moved an energy of adsorption by up to 0.01 eV (0.9%), a wider cell (where the site was the same) by 0.05 eV (3.9%), and more held layers by 0.03 eV (2.3%), where the percentages are of those energies' mean size. Large adsorbates in the wide cell also shift the top atoms sideways, by up to 0.5 Å, which those tests don't cover. ", "method": "Plane-wave PAW DFT in our DFT code. rev-vdW-DF2 made the structures and vibrations, from starts that learned potentials proposed, and r²SCAN+rVV10, optB88-vdW and RPBE are single points on those structures. optB88-vdW is close kin to rev-vdW-DF2, so their agreement shows little. RPBE has no dispersion, so it binds large fragments too weakly, to the slab and to each other. A star marks what is adsorbed. Energies are electronic, with no zero-point energy unless they say so. PET-MAD ran with D3 dispersion. The slab is Ni60Si60, with its lowest 48 atoms held, in a cell of 1.73 nm² by 27.5 Å, with a dipole correction. Its k-mesh is 2×2 shifted for structures and 3×3 shifted for energies, which are extrapolated from a Gaussian smearing of 0.2 eV. Each energy had a search for lower electronic states. rev-vdW-DF2's also tested for a magnet, and the other methods have spin only where it found one. Each layer is the lowest that was found with every copy whole and touching the slab, and with no atom of the slab over about 1.8 Å from its site. It has to repeat with the cell, so an order that doesn't fit is missed. Copies may not come within bonding distance, of about 1.25 single bonds, except by metal, Si or B atoms, or as bare P. Nothing here tests a layer against breaking up, or against a compound of the film. The cell holds only a few copies, and some counts can't pack evenly in it. So where the binding jumps, and by how much, depends on the cell as well as on the ligand. ", "known_errors": ["Against 9 binding energies of H, O and small molecules on Ru, Rh and Ir, derived from measurements, the mean absolute error was 0.33 eV (29% of the mean size) in rev-vdW-DF2, 0.49 (43%) in r²SCAN+rVV10, 0.33 (29%) in optB88-vdW and 0.29 (25%) in RPBE. In rev-vdW-DF2, all of them were too strong. RPBE's error is mostly that of NH₃ and two alkanes, which it binds too weakly or not at all. In rev-vdW-DF2, 7 differences between them of over 0.2 eV (0.61 on average) were 25% off, and 100% had the right sign. So rev-vdW-DF2 missed our pass mark (0.2 eV and 25%, with differences under 50% off and 85% right in sign). Trends between faces are barely tested. No measured case had a halogen, a precursor or a large ligand, or was on Mo or a compound.", "Against the 7 densest layers seen in vacuum on Ru and Rh, the mean absolute error was 0.10 of a layer (17% of the mean size) in rev-vdW-DF2, 0.14 (23%) in r²SCAN+rVV10, 0.10 (17%) in optB88-vdW and 0.08 (14%) in RPBE. Ours end where one more molecule binds by under 30 kT, partly at assumed temperatures, and Cl's and Br's were 56% and 31% too dense in rev-vdW-DF2, though slow sticking may limit the measured ones. Against 2 measured falls of binding with coverage on Ru, the mean absolute error was 0.18 eV (41% of the mean size) in rev-vdW-DF2, 0.15 (34%) in r²SCAN+rVV10, 0.18 (40%) in optB88-vdW and 0.07 (16%) in RPBE. So rev-vdW-DF2 met our pass mark (20% in the layers, and 0.2 eV and 50% in the falls). No measured case was of a large ligand, or on Mo or a compound.", "For 42 random fragments and faces, a search twice as long from another seed differed by 0.010 eV a copy on average over 216 counts (4% of their mean change with coverage), and 0.24 at worst, where no atom of the slab had moved by over 0.8 Å. Where one had, it was 0.037 eV a copy on average over 69 counts (11% of their mean change with coverage), and 0.23 at worst.", "In 54 random cases with no spin in the narrower cells, VASP's r²SCAN+rVV10 gave the changes in a copy's mean energy with coverage within 0.011 eV of this program's on average (2.4% of their mean size), and 0.05 eV at worst."], "search": "At each count the learned potential PET-MAD began 48 to 96 relaxations, of ordered and random arrangements and of changes to the lowest. Another learned potential also ranked the lowest, with short anneals. DFT relaxed up to 5 of each count, and a lower one may exist.", "reaction": "7 CH4(g) → (EtCp)* + 9.5 H2(g)", "how_to_read": "A further copy's energy is the mean for those added since the row before. Structures have z from the clean slab's highest atom, and leave out H. Distances between copies leave out H.", "clean_face_in_rev-vdW-DF2": {"sides_Å": [[15.23, 0.0], [-4.75, 11.38]], "repeats_of_its_smallest_cell": 6, "work_function_eV": 5.02}, "layers": [{"copies": 1, "per_nm²": 0.6, "each_further_copy_eV": {"rev-vdW-DF2": 5.16, "r²SCAN+rVV10": 5.76, "optB88-vdW": 5.21, "signs": "agree"}, "in_rev-vdW-DF2": {"copies_by_their_bonds": {"C to 1 Ni; C to 1 Si (×3)": 1}, "bonds_to_the_slab_Å": {"C–Ni": "2.19", "C–Si": "1.91 to 2.04"}, "mean_bader_charge_e": -1.69, "work_function_eV": 4.41, "largest_move_of_a_slab_atom_Å": 0.58, "structure_Å": "C 1.55 14.34 3.48; C 1.84 12.98 2.87; C 3.17 12.84 2.17; C 4.19 13.78 2.17; C 5.53 13.20 1.77; C 5.22 11.67 1.62; C 3.67 11.48 1.76"}}, {"copies": 2, "per_nm²": 1.2, "each_further_copy_eV": {"rev-vdW-DF2": 5.45, "r²SCAN+rVV10": 6.12, "optB88-vdW": 5.44, "signs": "agree"}, "mean_of_all_copies_eV": {"rev-vdW-DF2": 5.3, "r²SCAN+rVV10": 5.94, "optB88-vdW": 5.33}, "in_rev-vdW-DF2": {"copies_by_their_bonds": {"C to 1 Ni (×3); C to 1 Si (×2)": 1, "C to 1 Ni (×2); C to 1 Si (×3)": 1}, "bonds_to_the_slab_Å": {"C–Ni": "2.09 to 2.35", "C–Si": "1.91 to 2.03"}, "to_the_nearest_other_copy_Å": "3.49", "mean_bader_charge_e": -1.55, "work_function_eV": 4.01, "largest_move_of_a_slab_atom_Å": 0.57, "structure_Å": "C 1.75 9.33 3.05; C 3.17 9.84 2.78; C 3.30 10.92 1.70; C 2.40 12.15 1.87; C 3.25 13.31 2.06; C 4.61 12.99 1.83; C 4.77 11.49 1.64; C 9.87 6.86 3.52; C 10.15 5.49 2.92; C 11.47 5.33 2.20; C 12.50 6.25 2.18; C 13.82 5.64 1.77; C 13.49 4.12 1.62; C 11.94 3.96 1.79"}}, {"copies": 3, "per_nm²": 1.7, "each_further_copy_eV": {"rev-vdW-DF2": 5.58, "r²SCAN+rVV10": 6.24, "optB88-vdW": 5.55, "signs": "agree"}, "mean_of_all_copies_eV": {"rev-vdW-DF2": 5.4, "r²SCAN+rVV10": 6.04, "optB88-vdW": 5.4}, "in_rev-vdW-DF2": {"copies_by_their_bonds": {"C to 1 Ni (×2); C to 1 Si (×2)": 1, "C to 1 Ni; C to 1 Si (×3)": 1, "C to 1 Ni (×3); C to 1 Si (×2)": 1}, "bonds_to_the_slab_Å": {"C–Ni": "2.07 to 2.32", "C–Si": "1.91 to 2.04"}, "to_the_nearest_other_copy_Å": "3.35 to 3.86", "mean_bader_charge_e": -1.42, "work_function_eV": 3.74, "largest_move_of_a_slab_atom_Å": 0.59}}, {"copies": 4, "per_nm²": 2.3, "each_further_copy_eV": {"rev-vdW-DF2": 6.04, "r²SCAN+rVV10": 6.68, "optB88-vdW": 6.02, "signs": "agree"}, "mean_of_all_copies_eV": {"rev-vdW-DF2": 5.56, "r²SCAN+rVV10": 6.2, "optB88-vdW": 5.55}, "in_rev-vdW-DF2": {"copies_by_their_bonds": {"C to 1 Ni; C to 1 Si (×2)": 2, "C to 1 Ni (×3); C to 1 Si (×2)": 2}, "bonds_to_the_slab_Å": {"C–Ni": "2.08 to 2.21", "C–Si": "1.93 to 2.01"}, "to_the_nearest_other_copy_Å": "3.35", "mean_bader_charge_e": -1.33, "work_function_eV": 3.62, "largest_move_of_a_slab_atom_Å": 0.31, "structure_Å": "C 4.52 4.13 3.73; C 3.11 4.20 3.15; C 2.60 2.92 2.57; C 3.41 1.98 1.78; C 2.53 0.71 1.65; C 1.14 1.32 1.73; C 1.26 2.55 2.45; C 8.67 4.52 4.34; C 8.13 3.42 3.43; C 9.17 2.63 2.70; C 10.52 2.83 2.71; C 11.16 1.91 1.74; C 10.16 0.74 1.65; C 8.85 1.52 1.80; C 5.74 8.03 4.27; C 5.33 8.14 2.79; C 6.53 8.30 1.87; C 7.41 9.46 2.06; C 8.76 9.11 1.86; C 8.91 7.63 1.63; C 7.44 7.09 1.65; C -1.78 5.62 3.12; C -0.35 6.08 2.83; C -0.19 7.11 1.70; C -1.04 8.37 1.84; C -0.14 9.50 2.08; C 1.19 9.11 1.88; C 1.30 7.63 1.63"}}, {"copies": 5, "per_nm²": 2.9, "each_further_copy_eV": {"rev-vdW-DF2": 6.75, "r²SCAN+rVV10": 7.55, "optB88-vdW": 6.57, "signs": "agree"}, "mean_of_all_copies_eV": {"rev-vdW-DF2": 5.8, "r²SCAN+rVV10": 6.47, "optB88-vdW": 5.76}, "in_rev-vdW-DF2": {"copies_by_their_bonds": {"C to 1 Ni; C to 1 Si (×2)": 4, "C to 1 Ni (×3); C to 1 Si (×2)": 1}, "bonds_to_the_slab_Å": {"C–Ni": "2.04 to 2.16", "C–Si": "1.91 to 2.01"}, "to_the_nearest_other_copy_Å": "3.06 to 3.26", "mean_bader_charge_e": -1.32, "work_function_eV": 3.73, "largest_move_of_a_slab_atom_Å": 0.25}}, {"copies": 6, "per_nm²": 3.5, "each_further_copy_eV": {"rev-vdW-DF2": 6.8, "r²SCAN+rVV10": 7.52, "optB88-vdW": 6.66, "signs": "agree"}, "mean_of_all_copies_eV": {"rev-vdW-DF2": 5.96, "r²SCAN+rVV10": 6.64, "optB88-vdW": 5.91}, "in_rev-vdW-DF2": {"copies_by_their_bonds": {"C to 1 Si (×2); C to 2 Ni": 3, "C to 1 Ni; C to 1 Si (×2)": 3}, "bonds_to_the_slab_Å": {"C–Ni": "2.10 to 2.28", "C–Si": "1.91 to 2.00"}, "to_the_nearest_other_copy_Å": "3.31 to 3.41", "mean_bader_charge_e": -1.35, "work_function_eV": 3.65, "largest_move_of_a_slab_atom_Å": 0.27, "structure_Å": "C -0.12 9.31 4.55; C 0.57 10.34 3.65; C -0.33 11.02 2.67; C -1.70 10.99 2.70; C -2.25 11.87 1.64; C -1.12 12.92 1.48; C 0.10 11.98 1.61; C 8.18 1.74 4.57; C 8.84 2.76 3.65; C 7.92 3.43 2.67; C 6.55 3.39 2.72; C 5.98 4.25 1.66; C 7.10 5.31 1.49; C 8.33 4.38 1.60; C 15.42 1.28 4.65; C 14.41 0.71 3.65; C 13.74 1.71 2.77; C 13.87 3.08 2.81; C 13.05 3.67 1.73; C 11.92 2.63 1.57; C 12.77 1.35 1.73; C 2.22 4.70 5.12; C 2.64 4.52 3.66; C 1.97 5.50 2.75; C 1.00 5.13 1.71; C 0.13 6.39 1.54; C 1.24 7.45 1.71; C 2.07 6.88 2.79; C 5.46 7.29 4.32; C 6.30 8.37 3.63; C 5.51 9.31 2.77; C 4.54 8.92 1.74; C 3.67 10.18 1.57; C 4.77 11.25 1.72; C 5.60 10.68 2.81; C 9.70 7.41 5.09; C 9.79 6.45 3.89; C 10.39 7.15 2.71; C 9.67 8.05 1.76; C 10.73 9.14 1.47; C 12.00 8.26 1.43; C 11.74 7.20 2.41"}}, {"copies": 7, "per_nm²": 4.0, "each_further_copy_eV": {"rev-vdW-DF2": 9.44, "r²SCAN+rVV10": 10.57, "optB88-vdW": 8.74, "signs": "agree"}, "mean_of_all_copies_eV": {"rev-vdW-DF2": 6.46, "r²SCAN+rVV10": 7.21, "optB88-vdW": 6.31}, "in_rev-vdW-DF2": {"copies_by_their_bonds": {"C to 1 Si": 6, "C to 1 Si; C to 2 Ni; H to 1 Ni": 1}, "bonds_to_the_slab_Å": {"C–Ni": "2.10 to 2.32", "C–Si": "1.94 to 2.02", "H–Ni": "1.79"}, "to_the_nearest_other_copy_Å": "2.97 to 3.35", "mean_bader_charge_e": -0.63, "work_function_eV": 3.79, "largest_move_of_a_slab_atom_Å": 0.25, "structure_Å": "C 7.25 1.97 5.78; C 6.01 1.70 4.92; C 5.86 2.64 3.76; C 4.60 3.22 3.35; C 4.80 4.09 2.31; C 6.23 4.04 1.93; C 6.84 3.13 2.93; C 6.88 5.92 5.20; C 8.35 6.31 5.37; C 9.01 6.84 4.13; C 8.47 7.05 2.89; C 9.49 7.67 1.99; C 10.70 7.75 2.85; C 10.40 7.27 4.09; C 2.34 6.33 6.27; C 2.30 5.48 5.00; C 2.39 6.30 3.76; C 3.46 7.26 3.51; C 3.14 8.04 2.44; C 1.86 7.56 1.87; C 1.47 6.44 2.76; C -1.24 8.07 4.60; C -0.08 9.05 4.44; C -0.28 10.05 3.34; C -1.43 10.73 3.01; C -1.19 11.66 1.89; C 0.30 11.55 1.64; C 0.78 10.54 2.50; C 1.46 2.05 5.53; C 0.66 2.44 4.27; C 0.23 1.22 3.53; C -0.65 0.19 4.09; C -0.75 -0.84 3.22; C 0.13 -0.58 2.02; C 0.64 0.80 2.31; C 6.15 10.51 6.26; C 5.88 9.55 5.10; C 5.47 10.28 3.86; C 6.26 10.61 2.80; C 5.54 11.54 1.89; C 4.20 11.67 2.51; C 4.18 10.93 3.66; C 11.16 2.99 5.62; C 10.92 2.45 4.20; C 11.74 3.19 3.19; C 11.49 4.57 2.85; C 12.52 5.05 2.08; C 13.49 3.94 1.84; C 12.89 2.80 2.58"}}, {"copies": 8, "per_nm²": 4.6, "each_further_copy_eV": {"rev-vdW-DF2": 8.39, "r²SCAN+rVV10": 9.0, "optB88-vdW": 8.33, "signs": "agree"}, "mean_of_all_copies_eV": {"rev-vdW-DF2": 6.7, "r²SCAN+rVV10": 7.43, "optB88-vdW": 6.57}, "in_rev-vdW-DF2": {"copies_by_their_bonds": {"C to 1 Si": 4, "C to 1 Ni; C to 1 Si": 2, "C to 1 Ni and 1 Si; C to 1 Si (×2)": 1, "C to 1 Ni; C to 1 Si (×2)": 1}, "bonds_to_the_slab_Å": {"C–Ni": "2.02 to 2.28", "C–Si": "1.88 to 2.21"}, "to_the_nearest_other_copy_Å": "2.93 to 3.21", "mean_bader_charge_e": -0.78, "work_function_eV": 3.65, "largest_move_of_a_slab_atom_Å": 0.28}}], "denser_layers": "The search stopped once further copies bound over 3.5 eV more weakly than a lone one on PET-MAD. The last rows may lie past any real saturation.", "unevenness": "In rev-vdW-DF2 these counts lie above patches of a thinner and a denser layer: 7 (0.53 eV a cell). Either the copies gather into islands, or the cell or the search missed a lower arrangement.", "whether_the_methods_agree_on_further_copies": {"margin_eV": 0.05, "on_each_member's_sign": {"agree": 8, "disagree": 0}, "on_each_pair's_order": {"agree": 26, "disagree": 1, "too_close_to_tell": 1}}, "run_times": ["a search for a fragment's layers with the learned potential PET-MAD (248 atoms): 7,330 s on 16 vCPUs (AMD EPYC).", "anneals by molecular dynamics, and relaxations with a learned potential, and not DFT, 8 runs (136 to 248 atoms): 97 to 152 s each on one shared H100.", "relaxations with a learned potential, and not DFT, 8 runs (136 to 248 atoms): 2 to 8 s each on one shared H100.", "rev-vdW-DF2 relaxation of a slab in our DFT code, 35 runs (120 to 248 atoms): 128 to 2,217 s each on 16 vCPUs (AMD EPYC, Intel Xeon).", "a run of our DFT code that needed more memory, 3 runs (136 to 168 atoms): 785 to 1,211 s each on 16 vCPUs (AMD EPYC, Intel Xeon).", "rev-vdW-DF2 single point on a slab in our DFT code, with a search for lower electronic states, 6 runs (136 to 248 atoms): 399 to 810 s each on 32 vCPUs (Intel Xeon).", "r²SCAN+rVV10 single point on a slab in our DFT code, with a search for lower electronic states, 6 runs (120 to 200 atoms): 366 to 1,125 s each on 16 vCPUs (AMD EPYC, Intel Xeon).", "optB88-vdW single point on a slab in our DFT code, with a search for lower electronic states, 6 runs (120 to 200 atoms): 120 to 264 s each on 16 vCPUs (AMD EPYC, Intel Xeon).", "RPBE single point on a slab in our DFT code, with a search for lower electronic states, 6 runs (120 to 200 atoms): 61 to 285 s each on 16 vCPUs (AMD EPYC, Intel Xeon).", "rev-vdW-DF2 single point on a slab in our DFT code, with a search for lower electronic states, 4 runs (120 to 200 atoms): 47 to 2,034 s each on 16 vCPUs (AMD EPYC, Intel Xeon).", "r²SCAN+rVV10 single point on a slab in our DFT code, with a search for lower electronic states, 3 runs (216 to 248 atoms): 424 to 783 s each on 32 vCPUs (Intel Xeon).", "optB88-vdW single point on a slab in our DFT code, with a search for lower electronic states, 3 runs (216 to 248 atoms): 112 to 248 s each on 32 vCPUs (Intel Xeon).", "RPBE single point on a slab in our DFT code, with a search for lower electronic states, 3 runs (216 to 248 atoms): 81 to 88 s each on 32 vCPUs (Intel Xeon)."]}